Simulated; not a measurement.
{"formula": "Ge(PO4)F", "space_group": "Pnma", "property": "Seebeck coefficient against doping and temperature", "of": {"carriers": "holes"}, "method": {"name": "Boltzmann equation at a constant relaxation time, on HSE06's bands with spin–orbit coupling, as our own script fitted them to its levels and r²SCAN's", "program": "The DFT code and BoltzTraP2 26.3.1", "known_error": "In our only tests with gaps over 1 eV in r²SCAN, on three oxides and TiCoSb, whose gaps reach 2.2 eV, it fell short of all 14 measured coefficients, typically by a third."}, "notes": ["BoltzTraP2 interpolated the bands from 139 k-points that symmetry leaves distinct, and misses further points near the edges by about 1 meV.", "Each mass is that of one parabolic band with as many holes and the same conductivity or Seebeck coefficient.", "The values without an axis are for grains of all orientations side by side.", "While one sign of carrier conducts, the coefficient depends on how the relaxation time changes with energy, and not on its length. The second set of values has scattering in proportion to the density of states, which in doped crystals missed measurements by more, nearly always falling short, and sometimes had the wrong sign.", "Doping only moves the Fermi level in the static crystal's bands, which is crude at 10²¹ per cm³. Phonon drag and polarons are left out, and whether the crystal can be so doped or so heated isn't calculated.", "The remaining notes are on the crystal's structure and ground state.", "The gap in r²SCAN is typically 20 to 30% too narrow, by our tests."], "caution": "Some of these results are doubtful; see the notes after them.", "structure": {"cell": {"a": 7.194, "b": 6.029, "c": 7.07}, "sites": [["Ge", "4c", 0.127, 0.25, 0.2471], ["P", "4c", 0.3718, 0.25, 0.6191], ["O", "4c", 0.0514, 0.25, 0.9986], ["O", "4c", 0.1985, 0.25, 0.4945], ["O", "8d", 0.13, 0.5514, 0.2538], ["F", "4c", 0.3785, 0.25, 0.1622]], "relaxed_in": "r²SCAN", "starting_structure": "a guess, made by putting other elements into another crystal's structure, and relaxing or resizing it with learned potentials"}, "values": {"net_doping_per_cm3": [1e+18, 1e+19, 1e+20, 1e+21], "seebeck_coefficient_microvolt_per_K": {"300 K": [736, 537, 341, 155], "600 K": [795, 596, 398, 199], "900 K": [818, 619, 420, 220]}, "seebeck_coefficient_with_scattering_by_density_of_states_microvolt_per_K": {"300 K": [670, 472, 282, 140], "600 K": [782, 584, 387, 199], "900 K": [813, 615, 416, 218]}, "seebeck_coefficient_by_axis_microvolt_per_K": {"a": {"300 K": [707, 508, 311, 117], "600 K": [757, 558, 360, 160], "900 K": [800, 602, 404, 208]}, "b": {"300 K": [745, 546, 350, 160], "600 K": [800, 601, 403, 203], "900 K": [818, 620, 421, 220]}, "c": {"300 K": [688, 490, 297, 132], "600 K": [769, 571, 374, 180], "900 K": [820, 622, 424, 230]}}, "conductivity_over_relaxation_time_1e18_per_ohm_m_s": {"300 K": [0.0073, 0.073, 0.73, 6.9], "600 K": [0.0065, 0.065, 0.65, 6.3], "900 K": [0.0058, 0.058, 0.57, 5.5]}, "conductivity_over_relaxation_time_by_axis_1e18_per_ohm_m_s": {"a": {"300 K": [0.0018, 0.018, 0.17, 1.4], "600 K": [0.0012, 0.012, 0.12, 1.0], "900 K": [0.0009, 0.009, 0.089, 0.81]}, "b": {"300 K": [0.018, 0.18, 1.8, 18], "600 K": [0.017, 0.17, 1.7, 17], "900 K": [0.015, 0.15, 1.5, 15]}, "c": {"300 K": [0.0024, 0.024, 0.23, 1.7], "600 K": [0.0016, 0.016, 0.16, 1.4], "900 K": [0.0013, 0.013, 0.13, 1.2]}}, "fermi_level_below_the_valence_band_top_eV": {"300 K": [-0.15, -0.09, -0.03, 0.04], "600 K": [-0.36, -0.24, -0.12, 0.01], "900 K": [-0.59, -0.41, -0.23, -0.04]}, "conductivity_mass_in_electron_masses": {"300 K": [3.9, 3.9, 3.9, 4.1], "600 K": [4.3, 4.3, 4.3, 4.5], "900 K": [4.9, 4.9, 4.9, 5.1]}, "seebeck_mass_in_electron_masses": {"300 K": [6.5, 6.5, 6.6, 6.4], "600 K": [5.2, 5.2, 5.1, 4.7], "900 K": [4.1, 4.1, 4.1, 3.8]}, "highest_power_factor_over_relaxation_time_1e10_W_per_m_K2_s": {"300 K": 17, "600 K": 25, "900 K": 27}, "doping_at_that_power_factor_per_cm3": {"300 K": 9e+20, "600 K": 1e+21, "900 K": 1e+21}, "seebeck_coefficient_at_that_power_factor_microvolt_per_K": {"300 K": 164, "600 K": 199, "900 K": 220}, "gap_of_these_bands_eV": 5.47}, "ground_state": {"method": "r²SCAN", "program": "dft", "energy_above_hull_meV_per_atom": 0, "magnetic_order": "none"}, "notes_on_the_results": {"notes": ["The bands are r²SCAN's, corrected by a fit to HSE06's own levels at 38 k-points. Near the edges the fit misses a point that is left out of it by about 1 meV, on average.", "The bands have a gap of 5.47 eV, against a gap of 4.23 eV in r²SCAN with spin–orbit coupling.", "Within 0.3 eV of their top, the valence bands have maxima at Γ (one valley), at the zone-boundary point k = (0, 0, 0.5) (one valley, 0.04 eV lower) and at Γ (one valley, 0.28 eV lower). Here k is in the reciprocal axes of the conventional cell. Valleys with a barrier of under 15 meV between them count as one.", "The highest power factor is sought among the dopings of 10¹⁷ to 10²¹ per cm³ that give the coefficient the carriers' own sign, and leave the Fermi level within 0.5 eV of the gap. At 600 and 900 K it is still rising at one of those limits."]}, "run_times": {"this_property": ["r²SCAN+SOC single point with band energies, 5 runs (28 atoms, 36 k-points): from 23 s (bands at 8 k-points) to 44 s (bands at 35 k-points) on 16 vCPUs (Intel Xeon), summing to 3.0 min.", "Gaussian-process model of a hybrid's correction to the bands, 3 runs: 1 to 2 s each on 4 vCPUs (Intel Xeon), summing to 5 s.", "HSE06+SOC single point with band energies, 5 runs (28 atoms, 3×3×3 k-mesh, bands at 6 k-points, light settings): 69 s to 3.6 min each on 32 vCPUs, summing to 13 min.", "BoltzTraP2, band interpolation and Boltzmann transport (28 atoms, 14 bands, 139 irreducible k-points): 4 s on 4 vCPUs (Intel Xeon).", "BoltzTraP2, band interpolation and search for valleys (28 atoms, 14 bands, 139 irreducible k-points): 2 s on 4 vCPUs (Intel Xeon).", "Together these used 7.7 vCPU-hours."]}}